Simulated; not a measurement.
{"formula": "Ca2CoC4", "space_group": "Ibam", "property": "Bader charges", "method": {"name": "r²SCAN, with Bader's analysis of the density", "program": "our DFT code", "known_error": "In our tests on over 100 crystals, our DFT code's and VASP's mean charges of an element differed by 0.01 e in the median, and by about 0.3 e at most, in perchlorates, where our DFT code's match a calculation with all the electrons."}, "notes": ["Sites are numbered by element in the order of the structure's list, and are given only where an element's atoms differ by 0.05 e or more.", "A Bader charge is not an oxidation state: in a salt it's usually smaller, and in an alloy it also counts how the atoms share the space.", "Our own script averages the atoms' charges, and gives any maximum of the density on a bond between two like atoms of a non-metal or metalloid to those atoms.", "Electrons between the atoms, as in an electride, count as an atom's unless the density has a maximum there.", "The remaining notes are on the crystal's structure and ground state.", "r²SCAN puts the magnetic metals Cr, Fe and Co too low in energy beside many of their compounds, so one that has been made can seem unstable, most of all where that element is among its competing phases.", "r²SCAN can give a metal moments that are too large, or that the real one lacks, and can choose the wrong order."], "caution": "The crystal's structure or ground state is in some doubt; see the notes after the results.", "values": {"mean_charges_e": {"Ca": 1.49, "Co": 0.48, "C": -0.87}, "charges_of_unlike_sites_e": {"C1": -0.91, "C2": -0.82}, "mean_basin_volumes_Å3": {"Ca": 12.7, "Co": 12.6, "C": 14.7}}, "structure": {"cell": {"a": 7.424, "b": 10.405, "c": 5.027}, "sites": [["Ca", "8j", 0.1691, 0.3566, 0], ["Co", "4a", 0, 0, 0.25], ["C", "8j", 0.1673, 0.0812, 0], ["C", "8j", 0.1727, 0.6302, 0]], "relaxed_in": "r²SCAN", "starting_structure": "a calculated one from the Alexandria database"}, "ground_state": {"method": "r²SCAN", "program": "our DFT code", "energy_above_hull_meV_per_atom": 99, "magnetic_order": "antiferromagnetic"}, "notes_on_the_results": {"notes": ["The remaining notes are on the crystal's structure and ground state.", "In its magnetic order, a distortion shifts atoms by up to 0.02 Å, which is averaged out in the structure that is given."]}, "run_times": {"this_property": ["Our DFT code, r²SCAN single point with Bader charges (28 atoms, 288 k-points, spin-polarised): 3.9 min on 16 vCPUs (AMD EPYC)."]}}